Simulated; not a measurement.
{"formula": "Ca2Cu7Ga", "space_group": "P-4m2", "property": "plasma frequency and Fermi velocity", "method": {"name": "r²SCAN", "program": "The DFT code and BoltzTraP2 26.3.1", "known_error": "In our tests on 28 metals, its plasma frequencies missed the measured ones by 13% in the median and were mostly too high, most of all in the magnets Fe and FeSn, at 1.7 and 2.6 times the measured."}, "notes": ["BoltzTraP2 interpolated the bands from 780 irreducible k-points. The sums over the Fermi surface are at 300 K, without spin–orbit coupling. The plasma frequency is Drude's, unscreened. All electrons are taken to have one mean free path λ, which isn't calculated. Correlations that make electrons heavier are left out."], "values": {"plasma_frequency_eV": 5.51, "rms_fermi_velocity_1e5_m_per_s": 6.58, "resistivity_times_mean_free_path_1e-16_ohm_m2": 11.7, "lowest_plasma_frequency_eV": 4.84, "highest_plasma_frequency_eV": 5.82, "resistivity_times_mean_free_path_along_best_axis_1e-16_ohm_m2": 10.5, "resistivity_times_mean_free_path_along_worst_axis_1e-16_ohm_m2": 14.8}, "structure": {"cell": {"a": 3.976, "c": 10.36}, "sites": [["Ca", "2g", 0, 0.5, 0.244], ["Cu", "1a", 0, 0, 0], ["Cu", "1b", 0.5, 0.5, 0], ["Cu", "1c", 0.5, 0.5, 0.5], ["Cu", "2g", 0, 0.5, 0.6378], ["Cu", "2g", 0, 0.5, 0.868], ["Ga", "1d", 0, 0, 0.5]], "relaxed_in": "r²SCAN", "starting_structure": "a calculated one from the Alexandria database"}, "ground_state": {"method": "r²SCAN", "program": "dft", "energy_above_hull_meV_per_atom": 112, "magnetic_order": "none"}, "notes_on_the_results": {"notes": ["The plasma frequency is 5.82 eV in the ab plane and 4.84 along c, with a root mean square of 5.51. On their own k-mesh, these sums have 0.44 states per eV and atom at the Fermi level.", "The resistivity times λ is 10.5 × 10⁻¹⁶ Ω m² in the ab plane and 14.8 along c, with a harmonic mean of 11.7."]}, "run_times": {"this_property": ["r²SCAN single point with band energies (10 atoms, 294 k-points, bands at 56 k-points): 49 s on 4 vCPUs (Intel Xeon).", "r²SCAN single point with band energies, 6 runs (10 atoms, 294 k-points): from 30 s (bands at 140 k-points) to 62 s (bands at 320 k-points) on 16 vCPUs, summing to 4.5 min.", "BoltzTraP2, band interpolation and Boltzmann transport, 4 runs (10 atoms): from 10 s (9 bands, 56 irreducible k-points) to 15 s (10 bands, 780 irreducible k-points) on 4 vCPUs (AMD EPYC), summing to 51 s.", "Together these used 79 vCPU-minutes."]}}